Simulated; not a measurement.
{"formula": "BN", "space_group": "F-43m", "property": "the optical frequencies, with the atoms that move in each", "method": {"name": "lattice dynamics at Γ, starting from the crystal as relaxed in revTPSS", "program": "VASP 6.6.1", "run_in": "revTPSS", "as_run": ["VASP calculated the vibrations at Γ from displacements in revTPSS, for the relaxed crystal."], "in_general": "The harmonic frequencies at the zone centre of the primitive cell are calculated in the ground state's own method and magnetic order, for a metal or an insulator. They leave out the longitudinal shift, anharmonicity and the rest of the zone, so they can't show that a crystal is stable. Against 15 or more crystals' measurements, r²SCAN's and HSE06's highest frequency was typically 2 or 3% off, more if soft. Our DFT code gives the force constants, or VASP the forces on displaced atoms, from which our own scripts take them. The scripts impose the crystal's symmetry and the acoustic sum rule, and find the modes."}, "notes": ["VASP calculated the vibrations at Γ from displacements in revTPSS, for the relaxed crystal."], "values": {"lowest_optical_vibration_at_Γ_in_cm⁻¹": 1024, "highest_vibration_at_Γ_without_the_longitudinal_shift_in_cm⁻¹": 1024}, "structure": {"cell": {"a": 3.615}, "sites": [["B", "4a", 0, 0, 0], ["N", "4c", 0.25, 0.25, 0.25]], "relaxed_in": "revTPSS", "starting_structure": "a measured one from the Crystallography Open Database"}, "notes_on_the_results": {"notes": ["Optical vibrations at Γ in cm⁻¹: 1024 (×3). Its kinetic energy is 56% B and 44% N. In a polar crystal these are the transverse frequencies.", "Each element's frequency in cm⁻¹, if one of its atoms moved in every primitive cell, all in step, with the other atoms held, as a root mean square over sites and directions: B 769 and N 676. That leaves out the forces between an atom and its own copies, the nearest 2.6 Å away, so an atom that moved alone could be far faster. The root mean square of all the frequencies at Γ, with the three acoustic ones as zero, is 724 cm⁻¹."]}, "run_times": {"this_calculation": ["VASP, revTPSS forces in one displaced cell for Γ phonons, 2 runs (2 atoms, 9×9×9 k-mesh): 14 to 15 s each on 16 vCPUs."]}}